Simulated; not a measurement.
{"formula": "SrCaAg2As2", "space_group": "P-3m1", "property": "electronic permittivity and Born charges", "method": {"name": "HSE06 perturbation theory, with the ions held, on the structure from r²SCAN", "program": "dft", "known_error": "In our tests of HSE06 on 19 crystals without moments, the electronic permittivity was typically 2% from the measured one, and at worst 35% too low."}, "notes": ["The indices and the reflectance, at normal incidence, hold well below the gap and above the vibrations, and the polarisability is by Clausius and Mossotti's relation. A single permittivity is a mean over directions, and the single index and the reflectance follow from the mean electronic permittivity. The principal indices are listed lowest first, and the birefringence is their spread.", "Tensors have x along a and y in the plane of a and b, and a Born tensor is that of the atom at its site's listed position, with a row for each direction of the field.", "The structure's stability wasn't tested in HSE06."], "caution": "Some of these results are doubtful; see the notes after them.", "structure": {"cell": {"a": 4.499, "c": 8.063}, "sites": [["Sr", "1a", 0, 0, 0], ["Ca", "1b", 0, 0, 0.5], ["Ag", "2d", "1/3", "2/3", 0.2707], ["As", "2d", "1/3", "2/3", 0.7408]], "relaxed_in": "r²SCAN", "starting_structure": "a calculated one from the Open Quantum Materials Database"}, "values": {"electronic_permittivity": 12.7, "refractive_index": 3.57, "principal_refractive_indices": [3.043, 3.804, 3.804], "birefringence": 0.761, "reflectance_below_the_gap": 0.316, "electronic_polarisability_Å3_per_formula_unit": 26.9, "electronic_permittivity_tensor": [[14.5, 0, 0], [0, 14.5, 0], [0, 0, 9.26]], "born_charges_e": [{"site": "Sr", "mean": 2.57, "tensor": [[2.33, 0, 0], [0, 2.33, 0], [0, 0, 3.04]]}, {"site": "Ca", "mean": 2.4, "tensor": [[2.44, 0, 0], [0, 2.44, 0], [0, 0, 2.33]]}, {"site": "Ag", "mean": 0.85, "tensor": [[1.13, 0, 0], [0, 1.13, 0], [0, 0, 0.3]]}, {"site": "As", "mean": -3.34, "tensor": [[-3.52, 0, 0], [0, -3.52, 0], [0, 0, -2.98]]}]}, "ground_state": {"method": "r²SCAN", "program": "dft", "energy_above_hull_meV_per_atom": 19, "magnetic_order": "none"}, "notes_on_the_results": {"notes": ["The field's first k-mesh was too coarse, so HSE06's response is from a finer one.", "Where the gap without exact exchange is narrow or closed, as it is here, HSE06's electronic permittivity can be far off.", "The remaining notes are on the crystal's structure and ground state.", "In r²SCAN, a gap as narrow as this crystal's is often half the real one, or less."]}, "run_times": {"this_property": ["HSE06 single point (6 atoms, 75 k-points): 11 s on 16 vCPUs (AMD EPYC).", "HSE06 DFPT permittivity and Born charges with their ground state, 2 runs (6 atoms): 7.5 min (75 k-points, 1,296-point non-uniform k-mesh for the field's response in a reduced basis, 18-point k-mesh for the exact exchange in that response) and 15 min (243 k-points, 2,048-point non-uniform k-mesh for the field's response in a reduced basis, 3×3×3 k-mesh for the exact exchange in that response) on 32 vCPUs.", "Together these used 12 vCPU-hours."]}}